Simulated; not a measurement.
{"formula": "Al6Ge5", "space_group": "R-3c", "property": "point defect", "of": {"defect": "Sb on Ge's site", "site": ["Ge", "12c", 0, 0, 0.1435]}, "method": {"name": "r²SCAN supercell at one k-point, searched from several starting structures in PBEsol, corrected for its size, and set against HSE06's band edges", "program": "VASP 6.6.1, with our DFT code for the band edges and the permittivity, and pydefect 0.10.1 for the correction", "known_error": "Twenty donors' levels were 0.15 eV from measured ones on average, but the seven deeper than 0.1 eV were 0.4 off and the worst 1.4; formation energies were 0.5 eV off for Schottky and Frenkel pairs, nearly all in halides, and a like calculation of neutral oxygen vacancies was 0.8 eV off."}, "notes": ["Charges from +1 to −1 were calculated, in a supercell of 66 atoms whose images lie 11.5 Å apart. There, at one mean-value k-point, away from Γ, VASP relaxed nine defect structures with PBEsol, and then, with r²SCAN, the best at each charge that the defect held. A relaxation stops, often at its first step in the second functional, once it is predicted to gain under 4 meV more in the first or 8 meV in the second, and that gain is counted. One that runs out of steps may have up to 50 meV left. The size correction (after Kumagai and Oba) uses a static permittivity of 32 to 49 by axis. Of two sites it is on the one that is lowest at a charge of +1, by 0.28 eV in PBEsol. Its other charges were started only there, and on another site its levels may differ.", "Only the nearest neighbours are listed, so longer bonds may be left out."], "caution": "Some of these results are doubtful; see the notes after them.", "values": {"host_band_gap_eV": 0.83, "stable_charges": [1, 0], "transition_levels": [{"charges": "+1/0", "above_valence_band_eV": 0.82, "below_conduction_band_eV": 0.0, "kind": "shallow donor"}], "formation_energy_with_fermi_level_at_valence_band_top_eV": {"+1": 0.11, "0": 0.93}, "formation_energy_with_fermi_level_in_mid_gap_eV": 0.52, "growth_for_these_energies": {"favours_the_defect": "most", "chemical_potentials_from_elements_at_0_K_eV": {"Sb": -0.54, "Ge": 0.0}, "in_equilibrium_with": ["the phases into which the crystal would decompose, in its place", "elemental Al", "solid AlSb from the Materials Project"]}}, "structure": {"cell": {"a": 11.456, "c": 11.665}, "sites": [["Al", "36f", 0.0763, 0.2388, 0.4091], ["Ge", "12c", 0, 0, 0.1435], ["Ge", "18e", 0.3498, 0, 0.25]], "relaxed_in": "r²SCAN", "starting_structure": "a calculated one from the Materials Project"}, "ground_state": {"method": "r²SCAN", "program": "our DFT code", "energy_above_hull_meV_per_atom": 47, "magnetic_order": "none"}, "notes_on_the_results": {"notes": ["Aligned by the mean electrostatic potential, HSE06's valence-band top lies 0.13 eV below r²SCAN's, and its conduction-band bottom 0.03 eV above r²SCAN's, whose gap is 0.67 eV with the supercell's settings. Unless it is said below, a deep level stays put while those edges move, so its depth changes by that edge's shift.", "The level (+1/0) is shallow: no deeper state of its electron was found by a search that began in PBEsol, and a hydrogen-like model with a calculated band mass of 0.24 free-electron masses binds it by under 0.01 eV.", "At a charge of +1, it has 3 Al at 2.67 Å and 1 Ge at 2.68 Å, where Ge had 1 Ge at 2.48 Å and 3 Al at 2.50 Å.", "These energies put the crystal 47 meV per atom above its competing phases of other formulas, so it is taken as level with them, which narrows the chemical potentials' range or fixes them.", "At a charge of −1 the extra electrons spread widely from each of the search's usual starting structures that settled in PBEsol, whose conduction band lies too low. So four distorted starting structures were relaxed again at a k-point where that band lies 0.37 eV higher. None gave a settled structure with those electrons localised in the gap. A DX centre isn't ruled out.", "The remaining notes are on the crystal's structure and ground state.", "At its size, the gap in r²SCAN is typically 20 to 40% too narrow, by our tests, and can be under half the real one."]}, "run_times": {"this_property": ["Our DFT code, r²SCAN single point (22 atoms, 3×3×3 k-mesh): 7 s on 4 vCPUs (AMD EPYC).", "Our DFT code, HSE06 single point with band energies (22 atoms, 54 k-points, bands at 6 k-points): 5.0 min on 16 vCPUs (AMD EPYC).", "Our DFT code, r²SCAN single point with band energies (22 atoms, 54 k-points, bands at 4 k-points): 11 s on 4 vCPUs (AMD EPYC).", "Our DFT code, r²SCAN DFPT Γ-point phonons, permittivity and Born charges with their ground state (22 atoms, 54 k-points, 250-point k-mesh for the density and further k-points of its own for the field's response): 2.5 min on 16 vCPUs (AMD EPYC).", "pydefect, finite-size charge corrections, 8 runs: 2 to 3 s each on 4 vCPUs, summing to 18 s.", "Its runs, timed or not, include those on the perfect crystal, and any on an element, but not those behind its hull of competing phases."]}}